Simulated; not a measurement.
{"formula": "Na2TiCl6", "space_group": "R-3", "property": "one free layer's structure and bands, and the energy to peel it off the crystal", "method": {"name": "r²SCAN+rVV10, with HSE06 for the gap that is marked so", "program": "dft", "known_error": "In our tests its exfoliation energies lay within the wide scatter of measurements for three crystals and 35% under the one measurement for a fourth, the gaps of 11 monolayers were on average a fifth narrower than tunnelling spectra give on a substrate (which itself narrows them), and the ionisation energies of three dichalcogenides were within 0.15 eV of the usual values on a substrate, so that with the narrow gaps their affinities came out 0.4 to 0.6 eV too large, while wide-gap BN's ionisation energy was 1.5 eV too small. Those tests were all without HSE06."}, "notes": ["The layer's values leave out spin–orbit coupling.", "The shortest contact between the crystal's layers is Cl–Cl.", "The layer was relaxed with about 14 Å of vacuum between its images, keeping its symmetry, and wasn't tested for distortions or unstable vibrations. Its cell is converged to about 0.3% by its stress, with any steps made between relaxations in fixed cells.", "The space group and the ground state are the bulk crystal's, as are the sizes of the errors in the later notes, though their warnings about the method hold for the layer too.", "The remaining notes are on the crystal's structure and ground state.", "The gap of a halide in r²SCAN+rVV10 is typically 25 to 35% too narrow, by our tests."], "caution": "Some of these results are doubtful; see the notes after them.", "structure": {"free_layer": {"layer_group_in_its_standard_setting": "p-31m", "cell": {"a": 6.68, "b": 6.68, "gamma": 120.0}, "columns": ["element", "x", "y", "height_Å"], "atoms": [["Na", 0.3333, 0.6667, 0.0], ["Na", 0.6667, 0.3333, 0.0], ["Ti", 0.0, 0.0, 0.0], ["Cl", 0.0, 0.2867, -1.37], ["Cl", 0.2867, 0.0, -1.37], ["Cl", 0.7133, 0.7133, -1.37], ["Cl", 0.0, 0.7133, 1.37], ["Cl", 0.2867, 0.2867, 1.37], ["Cl", 0.7133, 0.0, 1.37]], "relaxed_in": "r²SCAN+rVV10"}, "bulk_crystal": {"cell": {"a": 6.667, "c": 16.694}, "sites": [["Na", "6c", 0, 0, 0.3139], ["Ti", "3a", 0, 0, 0], ["Cl", "18f", -0.033, 0.27, 0.9184]], "relaxed_in": "r²SCAN+rVV10", "starting_structure": "a calculated one, made by putting other elements into a structure from the Materials Project or the Crystallography Open Database and relaxing it with the learned potential PET-OMat"}}, "values": {"exfoliation_energy_meV_per_Å2": 10.9, "exfoliation_energy_meV_per_atom": 47, "layer_band_gap_eV": 2.72, "layer_gap_is_direct": true, "layer_valence_top_at": "M", "layer_conduction_bottom_at": "M", "layer_band_gap_hse06_eV": 3.79, "layer_ionisation_energy_eV": 8.36, "layer_electron_affinity_eV": 5.64, "layer_magnetic_order": "none", "layer_thickness_between_outermost_nuclei_Å": 2.74, "layer_strain_when_freed_percent": 0.2, "layer_spacing_in_the_crystal_Å": 5.56, "shortest_contact_between_layers_Å": 3.62}, "ground_state": {"method": "r²SCAN+rVV10", "program": "dft", "energy_above_hull_meV_per_atom": 15, "magnetic_order": "none"}, "notes_on_the_results": {"notes": ["Where the edges lie is less sure than the gap, since other valleys may come close.", "In HSE06, by the DFT code, at the same positions and without spin–orbit coupling, the layer's gap is 3.79 eV, direct or nearly so. The crystal's gap in HSE06 is 3.47 eV.", "The remaining notes are on the crystal's structure and ground state.", "The crystal lies 15 meV per atom above another structure of this formula, one from Alexandria in space group P2_1/c."]}, "run_times": {"this_property": ["r²SCAN+rVV10 single point, 11 runs (9 atoms): from 6 s (80 k-points) to 18 s (16 k-points, cell with vacuum) on 4 vCPUs (Intel Xeon), summing to 2.4 min.", "r²SCAN+rVV10 relaxation in a fixed cell, 3 runs (9 atoms, 16 k-points, cell with vacuum): from 14 s (4 steps) to 32 s (6 steps) on 4 vCPUs (Intel Xeon), summing to 67 s.", "r²SCAN+rVV10 single point with band energies, 2 runs (9 atoms, 16 k-points, cell with vacuum): 10 s (bands at 28 k-points) and 10 s (bands at 30 k-points) on 16 vCPUs (Intel Xeon).", "HSE06 single point with band energies (9 atoms, 32 k-points, bands at 4 k-points, cell with vacuum): 34 s on 32 vCPUs (Intel Xeon).", "HSE06 single point with band energies (9 atoms, 50 k-points, bands at 2 k-points): 10 s on 16 vCPUs (AMD EPYC).", "Together these used 40 vCPU-minutes."]}}